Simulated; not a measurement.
{"formula": "CuSbSe2", "space_group": "Pnma", "property": "vacancy", "of": {"defect": "Sb vacancy", "charge": 0}, "method": {"name": "r²SCAN+rVV10 supercell, relaxed in a fixed cell", "program": "dft", "known_error": "In 25 pure metals the vacancy's energy was 0.3 eV from the measured one on average and up to 1.1 eV off, and five vacancies other than O's in compounds with a gap were 0.2 to 1.1 eV too low; no alloy or metallic compound was checked, and of magnetic compounds only two oxides, whose O vacancies were 0.3 and 0.9 eV too high."}, "notes": ["It is in a supercell of 64 atoms that repeats every 10.2 Å.", "In the compound the chemical potential of Sb is at most its element's, and wherever it is lower, the vacancy costs less by as much.", "This functional tends to spread holes that may really be localised, with a distortion and a deep level, and no starting structure was made to localise a single one.", "Only the neutral defect was calculated, though in a crystal with a gap a charged one may cost less.", "The values leave out spin–orbit coupling.", "The remaining notes are on the crystal's structure and ground state.", "r²SCAN+rVV10 puts Cu's and Ag's filled d levels too high, so such a compound's gap is typically 0.6 to 1.1 eV too narrow, and can close."], "caution": "Some of these results are doubtful; see the notes after them.", "structure": {"cell": {"a": 6.347, "b": 3.969, "c": 14.923}, "sites": [["Cu", "4c", 0.2462, 0.25, 0.1716], ["Sb", "4c", 0.2749, 0.25, 0.9404], ["Se", "4c", 0.1213, 0.25, 0.3236], ["Se", "4c", 0.3756, 0.25, 0.5972]], "relaxed_in": "r²SCAN+rVV10", "starting_structure": "a calculated one from the Materials Project"}, "values": {"formation_energy_with_its_atom_put_in_its_element_eV": 1.24, "the_same_with_no_atom_moved_eV": 1.89, "element_as": "rhombohedral Sb (space group R-3m)", "change_of_net_moment_muB": null}, "ground_state": {"method": "r²SCAN+rVV10", "program": "dft", "energy_above_hull_meV_per_atom": 0, "magnetic_order": "none"}, "notes_on_the_results": {"notes": ["Relaxing moves the nearest atoms: 3 Se by 0.19 Å inwards on average.", "It has no moment in this cell, where both spins share an odd number of electrons equally, though a lone vacancy would have at least one unpaired. The crystal's gap in r²SCAN+rVV10 is 0.71 eV, and the vacancy leaves 3.0 holes in the valence band or near it. Electrons or holes crowd the band of so small a cell, and an estimate of that, 0.11 eV, has been taken off the energy. Even so, the vacancy's energy can lie 0.5 eV from a lone one's.", "A learned potential (PET-OMat) gave DFT its first guess, and found no other low minimum by pushing the atoms around this vacancy. Seven further starting structures for DFT had a new bond between two of the vacancy's anions, or one anion moved into the empty site. Those gave no clearly lower form. Also relaxed: the same site from a starting structure with an anion in the empty site, 0.83 eV higher (its largest move is Se's 1.51 Å and its shortest new contact is Se–Se at 2.44 Å); the same site from a starting structure with an anion in the empty site, 1.42 eV higher (its largest move is Se's 2.40 Å, its shortest new contact is Se–Se at 2.39 Å and its highest filled level lies about 0.2 eV above the valence band); the same site from a starting structure with an anion in the empty site, 1.71 eV higher (its largest move is Se's 2.55 Å and its shortest new contact is Se–Se at 2.42 Å)."]}, "run_times": {"this_property": ["The learned potential PET-OMat, relaxations of a supercell with a vacancy (63 atoms, 1 defect position): 33 s on 16 vCPUs (Intel Xeon).", "r²SCAN+rVV10 relaxation in a fixed cell, 9 runs (8 k-points): from 36 s (63 atoms, 6 steps) to 4.8 min (63 atoms, spin-polarised, 6 steps) on 16 vCPUs, summing to 18 min.", "r²SCAN+rVV10 relaxation in a fixed cell, 2 runs (63 atoms, 8 k-points): 8 s (11 steps) and 8 s (12 steps) on one H100 GPU.", "r²SCAN+rVV10 single point, 4 runs (63 atoms): from 76 s to 3.6 min (both of those: 8 k-points, spin-polarised) on 16 vCPUs, summing to 9.3 min.", "r²SCAN+rVV10 single point, 14 runs: from 10 s (16 atoms, 32 k-points) to 20 min (63 atoms, 8 k-points, spin-polarised) on 4 vCPUs, summing to 98 min.", "r²SCAN+rVV10 single point (63 atoms, 8 k-points, spin-polarised): 6 s on one H100 GPU.", "Together these used 14 vCPU-hours and 23 s of an H100.", "Its runs, timed or not, include those on the perfect crystal, but not any shared ones behind its element's energy."]}}